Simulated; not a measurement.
{"material": "amorphous SiO₂/largely crystalline HfO₂ with an oxide layer of 50% Ge and 50% Li, at 3.6×10¹⁴ cations/cm²", "family": "thinner and thicker dipole layers between amorphous silica and largely crystalline hafnia", "design": {"dopant": "Li", "codopant": "Ge", "share": 50, "cations": 4}, "added_cations_1e14_per_cm2": {"Ge": 1.81, "Li": 1.81}, "method": "Learned potentials made this structure. NEP89 quenched the two films, and PET-MAD relaxed them, and then, with every mass set to 25 u, melted the middle of the stack at 5000 K, held it at 3200 K for 4.5 ps, cooled it to 1400 K in 9 ps and then to 100 K, and relaxed it. r²SCAN at 500 eV (PAW, Γ point, dipole correction) then relaxed it for up to 12 steps, towards 0.12 eV/Å. Atoms tagged 0 stayed where the potentials put them, and those tagged 2 moved as one body. The undoped stacks' and crystalline oxides' values were calculated beforehand in the DFT code, with the same PAW files. A threshold shift is the vacuum step of a blank, which is the same stack with a layer of HfO₂, less this stack's. The blank's layer has as many cations as this one. What HSE06 adds to the blank is taken from a blank with eight. No cell was tested for whether bonds still join the silica to the hafnia.", "check_against_measurements": "At this dose the method failed its check. With La, Al and Y, mean shifts from the blank were 0.165 V off, where predicting no shift gives 0.166, though the three came out in the measured order. From the stack with no layer, which wasn't the check's zero, they were 0.05 V off. The measured values were interpolated or scaled from other doses, and the other elements and quantities are unchecked at this one. No measured shift was compared for Ge. No measured shift was compared for Li.", "limits": "There is no silicon channel, gate metal or fixed charge, and the layer was put at the interface by hand. The potentials have no explicit long-range electrostatics. PET-MAD's energies favour large dipoles more than r²SCAN's do, so it probably exaggerates differences between layers. The slab's free faces can set its gap. The melt's height is fixed by an assumed volume for each oxide, which the added thickness mostly repeats.", "note": "This is one small glass. Its step scatters from glass to glass by 0.6 to 1.2 V, depending on the layer, so only the mean of many is a prediction. A state's shares are as the DFT code divides it among the atoms, and another division would give other shares.", "zero_of_the_shifts": "The blank only adds HfO₂ to HfO₂, which should shift nothing, yet its vacuum step lies 0.21 ± 0.05 V from that of the stack with no layer, for an unknown cause. So the zero of these shifts is unsure by about that much, and those from the blank were mostly more negative than the measured ones.", "threshold_shift_of_all_cells_V": {"mean": -0.476, "standard_error": 0.076, "cells": 126, "mean_from_the_stack_with_no_layer": -0.257}, "r2SCAN": {"vacuum_step_hafnia_less_silica_eV": -1.123, "slab_gap_eV": 3.382, "highest_filled_state_shares": {"O": 0.94, "Si": 0.04, "Hf": 0.0, "Ge": 0.0, "Li": 0.02}, "lowest_empty_state_shares": {"O": 0.49, "Si": 0.02, "Hf": 0.34, "Ge": 0.15, "Li": 0.0}, "threshold_shift_V": 0.798, "largest_force_left_eV_per_angstrom": 0.076, "dopants": {"Ge": {"effective_coordination_number": 4.38, "oxygen_bond_angstrom": 1.795, "share_of_its_oxygens_on_Si": 0.5, "share_of_its_oxygens_on_Hf": 0.38}, "Li": {"effective_coordination_number": 2.82, "oxygen_bond_angstrom": 1.934, "share_of_its_oxygens_on_Si": 0.83, "share_of_its_oxygens_on_Hf": 0.33}}, "Si_O_Si_bridges": 43, "oxygens_on_one_Si": 10, "O_O_bonds": 0}, "structure_from_the_learned_potentials": {"cell_angstrom": [10.5, 10.5, 28.0], "elements": "O Si O O O O Si O O O Si O O O Si O O Si O Si O Si O O O Si O Si Si O Si Si O O O O Si O O O O O Si O O O O O Si Si Si Si O O O O O O O O Si O O Si Si Si O O Si O Si O Hf O O O Hf Hf Hf O O O Hf Hf O O O Hf Hf O O Hf O O O O Hf O O Hf Hf Hf O O O O O O Hf O Hf O O O O O Hf O Hf Hf O Hf O Hf O O O O O O Hf O Hf O O O O O Hf Hf O O O O Ge O O O Ge Li O O Li", "tags": "101011110110010110111010100010111101110000100001001010100100000101101100222222211122122112121111122112221122211121212121212121212211221212111211111111111", "positions_angstrom": [[7.804, 2.793, 14.311], [9.276, 6.598, 9.19], [1.204, 9.879, 10.502], [2.996, 5.014, 5.473], [8.167, 2.491, 11.642], [9.302, 7.648, 12.971], [0.865, 3.968, 14.298], [10.24, 10.258, 12.655], [1.563, 6.036, 7.204], [8.778, 6.365, 10.686], [0.156, 0.393, 11.221], [9.256, 2.443, 7.758], [2.486, 1.594, 9.197], [7.753, 9.611, 13.538], [8.118, 1.306, 7.646], [9.288, 0.47, 10.376], [4.553, 3.485, 12.389], [5.619, 5.34, 8.744], [3.457, 0.21, 11.726], [2.792, 9.665, 10.694], [10.235, 3.291, 13.311], [3.418, 9.474, 7.727], [3.107, 1.664, 13.807], [8.483, 7.932, 8.672], [5.245, 10.487, 13.609], [4.455, 5.193, 6.176], [5.246, 6.572, 5.814], [1.819, 4.564, 6.54], [6.408, 9.774, 12.667], [4.248, 5.209, 7.834], [3.661, 0.241, 13.324], [1.659, 2.759, 10.034], [9.649, 4.121, 17.02], [2.445, 4.088, 13.823], [0.328, 7.123, 9.136], [2.726, 3.9, 10.573], [9.351, 9.164, 13.562], [0.516, 5.354, 15.063], [0.644, 3.569, 9.045], [4.739, 2.2, 7.89], [10.146, 8.079, 6.762], [4.772, 8.794, 7.151], [9.427, 6.172, 12.204], [6.522, 4.073, 8.225], [7.016, 1.912, 6.612], [3.622, 9.763, 9.33], [6.17, 6.789, 8.272], [6.772, 0.218, 11.392], [5.922, 2.996, 7.134], [5.887, 7.631, 6.898], [7.851, 1.194, 10.643], [8.675, 8.676, 7.246], [2.922, 8.204, 11.436], [8.685, 10.321, 7.295], [0.882, 1.879, 11.176], [0.257, 4.085, 6.437], [2.465, 3.141, 7.062], [0.43, 5.728, 12.136], [2.119, 8.528, 7.58], [7.323, 1.287, 9.061], [10.026, 3.853, 7.891], [3.101, 0.407, 6.994], [5.366, 3.873, 5.874], [4.046, 4.554, 11.289], [0.922, 7.451, 7.643], [8.623, 3.388, 13.009], [8.396, 5.0, 12.813], [9.201, 5.213, 8.291], [3.768, 3.158, 13.79], [5.218, 5.039, 10.27], [3.167, 1.871, 7.742], [7.318, 8.254, 6.408], [9.702, 2.405, 20.997], [8.347, 9.409, 22.458], [3.096, 5.905, 22.468], [8.347, 5.904, 22.459], [9.715, 5.904, 20.991], [7.046, 4.152, 22.097], [9.715, 9.406, 20.989], [1.719, 2.554, 18.318], [3.782, 10.115, 16.427], [7.058, 2.532, 17.996], [1.8, 7.654, 22.098], [7.052, 7.655, 22.089], [1.754, 5.838, 18.075], [8.288, 0.669, 20.508], [5.897, 2.407, 22.526], [0.125, 2.265, 17.166], [8.124, 7.666, 18.414], [3.039, 4.147, 20.517], [0.947, 2.776, 15.43], [1.792, 0.657, 22.105], [1.367, 0.56, 16.802], [3.964, 7.55, 14.303], [9.462, 5.93, 18.838], [6.916, 5.91, 18.711], [5.596, 9.386, 17.219], [0.645, 2.405, 22.527], [5.568, 4.152, 20.713], [6.567, 2.644, 15.851], [3.135, 4.03, 18.411], [4.463, 5.905, 20.995], [0.319, 4.152, 20.714], [5.907, 5.91, 22.517], [10.005, 9.363, 15.012], [9.317, 0.707, 16.904], [3.051, 7.657, 20.513], [5.566, 0.659, 20.713], [4.45, 2.406, 21.004], [4.167, 7.641, 16.855], [2.835, 0.546, 18.299], [4.15, 4.527, 16.855], [5.908, 9.404, 22.519], [6.515, 0.576, 16.613], [5.578, 7.657, 20.701], [9.409, 2.381, 18.912], [7.045, 0.658, 22.096], [6.897, 4.552, 16.551], [4.462, 9.407, 20.997], [0.064, 9.447, 16.96], [3.088, 2.408, 22.486], [2.778, 7.624, 18.393], [8.289, 4.146, 20.509], [8.116, 4.232, 18.382], [0.655, 5.908, 22.522], [4.249, 9.468, 18.843], [3.096, 9.408, 22.469], [4.142, 2.278, 18.83], [0.319, 0.659, 20.714], [3.038, 0.669, 20.518], [5.525, 5.94, 17.229], [6.698, 7.702, 16.859], [1.794, 4.152, 22.104], [8.339, 2.407, 22.477], [6.945, 9.467, 18.707], [0.329, 7.656, 20.704], [4.914, 3.028, 14.908], [8.302, 7.657, 20.504], [7.962, 0.739, 18.377], [0.12, 5.907, 16.905], [9.449, 9.393, 18.77], [0.655, 9.402, 22.52], [9.545, 7.58, 16.923], [1.673, 9.323, 18.594], [4.149, 7.557, 12.557], [5.688, 8.347, 12.196], [1.693, 8.062, 16.362], [3.701, 5.936, 12.073], [3.121, 8.65, 15.468], [1.566, 0.992, 14.88], [4.217, 5.986, 18.913], [2.621, 9.746, 14.096], [1.692, 6.558, 11.241]]}, "structure_after_r2SCAN": {"cell_angstrom": [10.5, 10.5, 28.0], "elements": "O Si O O O O Si O O O Si O O O Si O O Si O Si O Si O O O Si O Si Si O Si Si O O O O Si O O O O O Si O O O O O Si Si Si Si O O O O O O O O Si O O Si Si Si O O Si O Si O Hf O O O Hf Hf Hf O O O Hf Hf O O O Hf Hf O O Hf O O O O Hf O O Hf Hf Hf O O O O O O Hf O Hf O O O O O Hf O Hf Hf O Hf O Hf O O O O O O Hf O Hf O O O O O Hf Hf O O O O Ge O O O Ge Li O O Li", "tags": "101011110110010110111010100010111101110000100001001010100100000101101100222222211122122112121111122112221122211121212121212121212211221212111211111111111", "positions_angstrom": [[7.794, 2.731, 14.198], [9.276, 6.598, 9.19], [1.175, 9.848, 10.432], [2.996, 5.014, 5.473], [8.135, 2.49, 11.559], [9.321, 7.597, 12.904], [0.838, 3.935, 14.133], [10.195, 10.227, 12.568], [1.563, 6.036, 7.204], [8.736, 6.352, 10.66], [0.135, 0.367, 11.151], [9.256, 2.443, 7.758], [2.486, 1.594, 9.197], [7.719, 9.518, 13.447], [8.118, 1.306, 7.646], [9.269, 0.456, 10.315], [4.552, 3.424, 12.322], [5.619, 5.34, 8.744], [3.421, 0.186, 11.666], [2.756, 9.632, 10.657], [10.208, 3.251, 13.159], [3.418, 9.474, 7.727], [3.069, 1.601, 13.734], [8.483, 7.932, 8.672], [5.203, 10.388, 13.533], [4.455, 5.193, 6.176], [5.246, 6.572, 5.814], [1.819, 4.564, 6.54], [6.378, 9.71, 12.578], [4.248, 5.209, 7.834], [3.622, 0.178, 13.258], [1.648, 2.744, 10.023], [9.595, 4.085, 16.821], [2.422, 4.032, 13.671], [0.328, 7.123, 9.136], [2.71, 3.888, 10.542], [9.326, 9.118, 13.46], [0.493, 5.318, 14.893], [0.644, 3.569, 9.045], [4.739, 2.2, 7.89], [10.146, 8.079, 6.762], [4.772, 8.794, 7.151], [9.409, 6.125, 12.153], [6.522, 4.073, 8.225], [7.016, 1.912, 6.612], [3.622, 9.763, 9.33], [6.17, 6.789, 8.272], [6.756, 0.199, 11.351], [5.922, 2.996, 7.134], [5.887, 7.631, 6.898], [7.836, 1.173, 10.615], [8.675, 8.676, 7.246], [2.894, 8.157, 11.357], [8.685, 10.321, 7.295], [0.868, 1.844, 11.142], [0.257, 4.085, 6.437], [2.465, 3.141, 7.062], [0.401, 5.646, 12.036], [2.119, 8.528, 7.58], [7.323, 1.287, 9.061], [10.026, 3.853, 7.891], [3.101, 0.407, 6.994], [5.366, 3.873, 5.874], [4.036, 4.515, 11.252], [0.922, 7.451, 7.643], [8.598, 3.362, 12.917], [8.366, 4.976, 12.773], [9.201, 5.213, 8.291], [3.735, 3.089, 13.7], [5.217, 5.022, 10.259], [3.167, 1.871, 7.742], [7.318, 8.254, 6.408], [9.635, 2.359, 20.788], [8.28, 9.363, 22.249], [3.029, 5.859, 22.258], [8.279, 5.858, 22.25], [9.648, 5.858, 20.781], [6.978, 4.106, 21.888], [9.647, 9.36, 20.78], [1.653, 2.536, 18.119], [3.729, 10.074, 16.244], [7.0, 2.479, 17.832], [1.733, 7.609, 21.888], [6.984, 7.61, 21.88], [1.686, 5.79, 17.904], [8.221, 0.623, 20.298], [5.83, 2.361, 22.316], [0.067, 2.227, 16.975], [8.053, 7.613, 18.21], [2.971, 4.101, 20.307], [0.908, 2.734, 15.251], [1.725, 0.611, 21.896], [1.314, 0.525, 16.628], [3.991, 7.542, 14.183], [9.4, 5.882, 18.636], [6.854, 5.865, 18.511], [5.543, 9.326, 17.027], [0.577, 2.359, 22.318], [5.5, 4.107, 20.504], [6.539, 2.565, 15.715], [3.068, 3.999, 18.199], [4.395, 5.859, 20.786], [0.252, 4.107, 20.505], [5.84, 5.864, 22.308], [9.996, 9.336, 14.885], [9.264, 0.662, 16.713], [2.984, 7.611, 20.304], [5.499, 0.613, 20.504], [4.383, 2.36, 20.795], [4.108, 7.604, 16.686], [2.791, 0.515, 18.1], [4.044, 4.534, 16.624], [5.841, 9.358, 22.31], [6.473, 0.52, 16.444], [5.51, 7.611, 20.492], [9.347, 2.337, 18.707], [6.978, 0.612, 21.887], [6.833, 4.487, 16.375], [4.395, 9.361, 20.788], [0.023, 9.408, 16.815], [3.021, 2.362, 22.276], [2.719, 7.573, 18.213], [8.222, 4.1, 20.299], [8.06, 4.192, 18.181], [0.588, 5.863, 22.312], [4.193, 9.427, 18.647], [3.029, 9.362, 22.26], [4.085, 2.237, 18.604], [0.251, 0.614, 20.505], [2.97, 0.623, 20.309], [5.464, 5.893, 17.022], [6.64, 7.648, 16.646], [1.726, 4.106, 21.894], [8.272, 2.361, 22.267], [6.882, 9.401, 18.512], [0.262, 7.61, 20.495], [4.869, 2.941, 14.82], [8.235, 7.611, 20.294], [7.909, 0.677, 18.182], [0.068, 5.876, 16.726], [9.379, 9.356, 18.584], [0.587, 9.356, 22.311], [9.488, 7.542, 16.746], [1.627, 9.278, 18.405], [4.146, 7.515, 12.448], [5.678, 8.3, 12.052], [1.635, 7.991, 16.193], [3.671, 5.893, 12.024], [3.066, 8.595, 15.323], [1.458, 0.933, 14.701], [4.169, 5.935, 18.708], [2.544, 9.676, 13.957], [1.679, 6.502, 11.182]]}, "run_times": ["melt and quench of 2 cells with the learned potential PET-MAD, 64 runs (153 atoms): 1,897 to 5,195 s each on 4 vCPUs (AMD EPYC, Intel Xeon).", "r²SCAN relaxation, 127 runs (153 atoms): 91 to 842 s each on 16 vCPUs (AMD EPYC, Intel Xeon).", "HSE06 single point, 4 runs (153 atoms): 380 to 517 s each on 16 vCPUs (AMD EPYC)."]}